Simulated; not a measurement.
{"formula": "Ba3Bi4", "space_group": "Fdd2", "property": "a calculation that gave no result", "of": {"calculation": "a calculation of masses in HSE06", "settings": {"carriers": "both"}}, "method": {"name": "a calculation of masses in HSE06, for the crystal as relaxed in r²SCAN+rVV10", "program": "dft"}, "notes": ["The remaining notes are on the crystal's structure and ground state.", "The ground state's two gaps alone don't show whether spin–orbit coupling has inverted the bands.", "Without spin–orbit coupling, the gap in r²SCAN+rVV10 of a compound of Pb, Bi or Po can be far wider than the real one, as it is in PbTe and Bi₂Te₃.", "With spin–orbit coupling a gap in r²SCAN+rVV10 is usually too narrow, unless the bands are inverted, so it needn't be nearer the real one than the gap without."], "structure": {"cell": {"a": 16.845, "b": 20.447, "c": 6.748}, "sites": [["Ba", "8a", 0, 0, 0], ["Ba", "16b", 0.0069, 0.1648, 0.4513], ["Bi", "16b", 0.0788, 0.3314, 0.4552], ["Bi", "16b", 0.0916, 0.4931, 0.0064]], "relaxed_in": "r²SCAN+rVV10", "starting_structure": "a guess, made by putting other elements into another crystal's structure, and relaxing or resizing it with learned potentials"}, "ground_state": {"method": "r²SCAN+rVV10", "program": "dft", "energy_above_hull_meV_per_atom": 21, "magnetic_order": "none"}, "notes_on_the_results": {"notes": ["It was stopped before it finished.", "The remaining notes are on the crystal's structure and ground state.", "Another structure of this formula, one from Alexandria in space group Cmcm, lies 7 meV per atom below the crystal."]}, "run_times": {"this_calculation": ["r²SCAN single point with band energies, 2 runs (14 atoms, 12 k-points, bands at 27 k-points): 23 to 32 s each on 16 vCPUs (Intel Xeon).", "r²SCAN+SOC single point with band energies, 14 runs (14 atoms, 12 k-points): from 21 s (bands at 2 k-points) to 1.9 min (bands at 10 k-points) on 32 vCPUs, summing to 15 min.", "HSE06+SOC single point with band energies, 73 runs (14 atoms, 12 k-points): from 17 min (bands at 1 k-point) to 2.5 h (bands at 11 k-points) on 32 vCPUs, summing to 110 h.", "Together these used 3523 vCPU-hours."]}}